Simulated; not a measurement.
{"formula": "Sr2SnSe4", "space_group": "P2_1/m", "property": "spin–orbit splittings at the band edges", "method": {"name": "r²SCAN with spin–orbit coupling", "program": "dft", "known_error": "In our tests on 11 semiconductors with no atom heavier than tellurium, r²SCAN's split-off energies were typically 5% under the measured ones (in Carrier and Wei, arXiv:cond-mat/0403409), while its gaps are usually too narrow, and its spin splittings have had only one test against measurement (Sakano et al., arXiv:1205.3005)."}, "notes": ["The bands, and so the gap, were made self-consistent with spin–orbit coupling, with no atom moved.", "The crystal has an inversion, which with time reversal keeps every level twofold, so no band's spins are split.", "The remaining notes are on the crystal's structure and ground state.", "The gap in r²SCAN+rVV10 is typically 20 to 30% too narrow, by our tests."], "values": {"r²SCAN_gap_without_the_coupling_eV": 1.76, "r²SCAN_gap_with_the_coupling_eV": 1.72, "valence_top_at": "Γ", "conduction_bottom_at": "Γ", "valence_spin_splitting_meV": 0, "valence_spin_splitting_coefficient_α_eV_Å": 0, "conduction_spin_splitting_meV": 0, "conduction_spin_splitting_coefficient_α_eV_Å": 0}, "structure": {"cell": {"a": 7.216, "b": 7.162, "c": 8.464, "beta": 107.38}, "sites": [["Sr", "2e", 0.2281, 0.25, 0.0598], ["Sr", "2e", 0.2386, 0.25, 0.5574], ["Sn", "2e", 0.761, 0.25, 0.1914], ["Se", "2e", 0.567, 0.25, 0.8926], ["Se", "2e", 0.5715, 0.25, 0.3945], ["Se", "4f", 0.0048, 0.5129, 0.2543]], "relaxed_in": "r²SCAN+rVV10", "starting_structure": "a calculated one from the Alexandria database"}, "ground_state": {"method": "r²SCAN+rVV10", "program": "dft", "energy_above_hull_meV_per_atom": 51, "magnetic_order": "none"}, "notes_on_the_results": {"notes": ["Without the coupling, neither edge is a threefold level that lies clear of the other bands, so no split-off energy is given.", "The remaining notes are on the crystal's structure and ground state.", "Another structure of this formula, one built by analogy with a form of Sr₂GeSe₄, in space group Ama2, lies 38 meV per atom below the crystal."]}, "run_times": {"this_property": ["r²SCAN single point (14 atoms, 24 k-points): 10 s on 4 vCPUs (AMD EPYC).", "r²SCAN single point (14 atoms, 96 k-points): 15 s on 16 vCPUs (AMD EPYC).", "r²SCAN single point with band energies (14 atoms, 24 k-points, bands at 73 k-points): 14 s on 16 vCPUs (AMD EPYC).", "r²SCAN single point with band energies (14 atoms, 24 k-points, bands at 22 k-points): 25 s on 4 vCPUs (AMD EPYC).", "r²SCAN+SOC single point with band energies (14 atoms, 24 k-points, with a search for the band edges over many further k-points): 20 s on 16 vCPUs (AMD EPYC).", "Together these used 15 vCPU-minutes."]}}